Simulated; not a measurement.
{"defect": "a vacancy of O", "place": "2.7 Å into the amorphous SiO₂ from interface 3, the second interface of SiO₂ with ZrO₂", "stack": "ZrO₂/SiO₂ on Si(001)", "series": ["the O vacancy in a stack of ZrO₂/SiO₂ on Si(001), by its depth at interface 3, the second interface of SiO₂ with ZrO₂"], "model": "The clean cell has 289 atoms and is 10.9 × 10.9 Å in the plane. It repeats 16 Å of Si, 6 Å of amorphous SiO₂, 10 Å of amorphous ZrO₂ and 6 Å of amorphous SiO₂, with no vacuum. The cell is a periodic stack of 16 Å of Si(001), at its own r²SCAN lattice in the plane, and 10 Å of amorphous ZrO₂, of about 5.5 g/cm³, with 6 Å of amorphous SiO₂ between them on each side. The channel's two faces have 24 Si–O and 4 Si–H bonds, and 2 Si–Si between their own atoms. The film has just enough oxygen to close every shell. The learned potentials NEP89 and PET-MAD melted the film and cooled it over about 160 ps, with restraints that kept the faces' chosen bonds, the layers and a small dipole, and kept it from crystallising. It was chosen from several such quenches for a clean gap and a weak field in the channel, in r²SCAN, as HfO₂/SiO₂ on Si(001), whose elements were then changed. r²SCAN made and undid 12 defects in it, to let it settle, and relaxed its atoms and its period. A real interface has many local structures, and this is only one model.", "method": "Plane-wave PAW DFT in our DFT code, with waves that fade out about a cutoff of 510 eV and end at 561, the one k-point (¼, ¼, ¼) and 0.01 eV of Gaussian smearing. The meta-GGA r²SCAN and the screened hybrid HSE06 each relaxed all the atoms, at a fixed lattice. The learned potential PET-MAD, which knows no charge, relaxed 68 starts near this site and proposed 16 forms. Rough neutral single points, and then the relaxed states' orbitals, suggested which charges could be stable with the Fermi level between about -1.6 and 2.7 eV on HSE06's scale below. No charge past ±4 was tried, nor past ±2 in a cell that differs from the clean one only by an O atom or an added H. r²SCAN relaxed the likeliest forms, and some that were built by rule, with the charge +2, +1 or 0. In each charge that it held, it also relaxed any new form among the lowest two that another learned potential found from those forms and 32 or more distortions. That search had two rounds, whose starts and forms are counted together, repeats included. The second had more and other distortions, and handed up to twice as many forms to r²SCAN. HSE06 relaxed the lowest of them and further starts, with the charge +2, +1 or 0. Each charge's lowest state was then solved again, in every functional, with a free spin and a search for lower electronic states. A charge counts only if it stays at the defect. Its periodic images are removed by this study's own solution of Komsa and Pasquarello's model, with a Gaussian charge and a fitted dipole between layers of calculated permittivity, lined up at the far atoms. As a check, HSE06 relaxed each state again in a cell of twice the area, without that search. A layer's band edges are calculated apart, in the same functional on a k-mesh, and lined up by the potential at its inner atoms. They are the bulk material's, and lack a thin layer's confinement, though a monolayer's are those of the lone sheet. A crystal's have r²SCAN's shift from spin–orbit coupling, which nothing else has, and a glass's lie in the tails of its bands. No energy has vibrations or temperature.", "known_errors": "Against 10 measured levels of dangling bonds at Si and SiC under SiO₂, HSE06 was 0.58 eV off on average (28% of the gap). That failed our check, as it did no better between like cases than predicting no change. On Si its +1/0 levels were on average 0.31 eV too low (28%), and its 0/−1 levels 0.13 eV too high (12%). On SiC those of a C adatom over a second-layer C, which may not be the measured centre, were 2.01 eV too high (62%). Against 46 measured levels of main-group defects in bulk crystals, placed in the middle of such stacks' channels, HSE06 gave a value for 43, and was 0.13 eV off on average (7% of the gap). That missed our marks, but beat predicting no change between like cases. Against 24 measured levels of transition metals placed likewise, HSE06 was 0.18 eV off on average (13% of the gap). That passed our check. Against 9 measured levels in insulators, which are less surely assigned, HSE06 gave a value for 7, and was 0.54 eV off on average (8% of the insulator's calculated gap), mostly too low. That missed our marks, but beat predicting no change between like cases. Against 36 measured valence offsets at insulators, HSE06 was 0.73 eV off on average (36% of their size), mostly too low. That missed our marks, but beat predicting no change between like cases. HSE06's isotropic hyperfine couplings were a median of 22% from 9 measured ones. That missed our marks, but beat predicting no change between like cases. This stack's HSE06 barrier for holes from Si into amorphous SiO₂, as a mean over its interfaces, is 0.61 eV (14%) under the median of 4 laboratories' measurements. This stack's HSE06 barrier for electrons from the valence edge of Si into amorphous SiO₂, as a mean over its interfaces, is 0.63 eV (15%) under the median of 2 laboratories' measurements. A 4×4 k-mesh moved r²SCAN's formation energies of seven defects by up to 0.03 eV (about 1%) in a stack on Si that is 12 Å wide, and a Si vacancy's by 0.18 eV (about 5%) in one of 11 Å. The search for forms had one round unless the method says two, and it can miss a lower one, above all in a glass. After one round, a harder search put some charge over 0.1 eV lower in r²SCAN in 18 of 70 random defects, by 0.55 eV on average (19% of those formation energies) and up to 1.3. After two, a third round did so in 8 of 50 others, by 0.47 eV on average (23% of those formation energies) and up to 1.0. A state with fewer than two unpaired electrons had our DFT code's light search for lower electronic states, and its standard one lowered none of 180 such states. In 139 defects, VASP's r²SCAN levels on the same structures differed by 0.02 eV on average (0.8% of the first layer's HSE06 gap).", "notes": ["In HSE06 these atoms have left their sites in the clean stack, by up to 2.2 Å: in charge +2, O110 and O113. The energies and levels of such a charge include that rearrangement.", "In charge +2 the atoms ended in different forms in HSE06 and r²SCAN, so part of their difference is one of structure.", "The defect may have further levels in its own layer's wider gap, since a charge whose orbital lies in the bands of Si can't be kept on it here."], "conventions": "Edges, levels and orbitals count from each functional's own valence edge of Si, where that layer comes nearest to the defect. A formation energy has the Fermi level there, and exchanges atoms with O₂ molecules. Atoms keep their numbers in the clean stack. The near atoms' places count from the defect's centre, with z across the layers. Each is at its periodic image nearest that, so a bond may cross the cell's edge. An IAO charge is an atom's charge in our DFT code's intrinsic atomic orbitals. A distortion includes any shift of whole layers against each other, which so small a cell can exaggerate.", "the_site_in_the_clean_stack_in_HSE06": {"atoms": [{"atom": "O155", "bonds_angstrom": ["Si 1.638", "Zr 1.995"], "bond_angles_degrees": [132.3], "iao_charge": -0.86}], "distances_between_its_neighbours_angstrom": [3.33]}, "band_edges_eV": {"HSE06": {"Si": {"valence": 0.0, "conduction": 1.13}, "amorphous ZrO₂": {"valence": -3.3, "conduction": 1.77}, "amorphous SiO₂": {"valence": -3.81, "conduction": 3.66}}, "HISS": {"Si": {"valence": 0.0, "conduction": 1.41}, "amorphous ZrO₂": {"valence": -3.71, "conduction": 2.15}, "amorphous SiO₂": {"valence": -4.33, "conduction": 4.21}}, "TASK": {"Si": {"valence": 0.0, "conduction": 1.0}, "amorphous ZrO₂": {"valence": -3.06, "conduction": 1.61}, "amorphous SiO₂": {"valence": -3.59, "conduction": 4.91}}, "r²SCAN": {"Si": {"valence": 0.0, "conduction": 0.76}, "amorphous ZrO₂": {"valence": -2.84, "conduction": 1.16}, "amorphous SiO₂": {"valence": -3.22, "conduction": 3.14}}, "G₀W₀ from HSE06, in the bulk crystal, on HSE06's scale, with no like correction to the defect's levels": {"known_error": "G₀W₀'s edges aren't shown to be better than the hybrids'. It has no vertex terms or vibrations, its gap of Si is 1.41 eV, or 26% over the 1.12 measured at room temperature, and a start from r²SCAN made seven crystals' gaps 6 to 15% narrower.", "Si": {"valence": -0.55, "conduction": 0.86}}}, "lowest held charges as the Fermi level rises through the gap of Si": {"HSE06": ["+2", "+1", "0"], "HISS": ["+2", "+1", "0"], "TASK": ["+2", "+1", "0"], "r²SCAN": ["+2", "+1", "0"]}, "charge_transition_levels": [{"charges": "+2/+1", "eV": {"HSE06": 0.37, "HISS": 0.39, "TASK": 0.11, "r²SCAN": 0.02}, "against Si": {"in the gap": ["HSE06", "HISS", "TASK", "r²SCAN"]}, "in_HSE06": {"both_charges_can_be_the_lowest": true, "mass_weighted_distortion_angstrom_root_u": 14.7, "note": "The two charges differ in their bonds, so the distortion and any relaxation energy include that rebonding, which may have a barrier.", "from the edges of Si, eV": {"over_valence": 0.37, "under_conduction": 0.76}, "from the edges of amorphous ZrO₂, eV": {"over_valence": 3.67, "under_conduction": 1.4}, "from the edges of amorphous SiO₂, eV": {"over_valence": 4.18, "under_conduction": 3.29}, "eV in a cell of twice the area": 0.25}}, {"charges": "+1/0", "eV": {"HSE06": 0.42, "HISS": 0.66, "TASK": 0.24, "r²SCAN": 0.22}, "against Si": {"in the gap": ["HSE06", "HISS", "TASK", "r²SCAN"]}, "in_HSE06": {"both_charges_can_be_the_lowest": true, "mass_weighted_distortion_angstrom_root_u": 6.7, "that without the shift of the whole Si against the rest": 5.6, "from the edges of Si, eV": {"over_valence": 0.42, "under_conduction": 0.7}, "from the edges of amorphous ZrO₂, eV": {"over_valence": 3.72, "under_conduction": 1.34}, "from the edges of amorphous SiO₂, eV": {"over_valence": 4.23, "under_conduction": 3.24}, "at the fixed atoms of charge +1": {"vertical_level_eV": 1.58, "relaxation_energy_eV": 1.16}, "eV in a cell of twice the area": 0.41}}], "U = E(q+1) + E(q−1) − 2E(q), in eV, by q": {"+1": {"HSE06": 0.05, "HISS": 0.27, "TASK": 0.13, "r²SCAN": 0.19}}, "charge_states": [{"charge": "+2", "formation_energy_eV": {"HSE06": 5.41, "HISS": 5.57, "r²SCAN": 6.12}, "in_HSE06": {"net_spin_moment_mu_B": 0, "atoms": [{"atom": "Si203", "bonds_angstrom": {"O157": 1.586, "O113": 1.618, "O180": 1.635, "O171": 1.758}, "bond_angles_degrees": [88.3, 105.3, 111.8, 112.4, 113.4, 123.1], "iao_charge": 1.76, "iao_charge_in_the_clean_stack": 1.78}, {"atom": "Zr266", "bonds_angstrom": {"O219": 1.904, "O184": 1.94, "O187": 2.028, "O145": 2.107, "O192": 2.341}, "iao_charge": 1.67, "iao_charge_in_the_clean_stack": 1.7}, {"atom": "Si3", "bonds_angstrom": {"O110": 1.63, "O113": 1.688, "Si4": 2.377, "Si11": 2.411}, "bond_angles_degrees": [101.2, 103.7, 105.5, 110.3, 115.0, 121.7], "iao_charge": 1.04, "iao_charge_in_the_clean_stack": 1.08}, {"atom": "Si12", "bonds_angstrom": {"O110": 1.658, "Si2": 2.343, "Si20": 2.375, "Si17": 2.392}, "bond_angles_degrees": [97.7, 104.5, 104.7, 112.9, 116.4, 121.1], "iao_charge": 0.5, "iao_charge_in_the_clean_stack": -0.16}, {"atom": "Si4", "bonds_angstrom": {"H114": 1.495, "Si10": 2.34, "Si15": 2.362, "Si3": 2.377}, "bond_angles_degrees": [99.4, 108.9, 110.6, 110.6, 113.1, 113.5], "iao_charge": 0.03, "iao_charge_in_the_clean_stack": 0.7}, {"atom": "O110", "bonds_angstrom": {"Si3": 1.63, "Si12": 1.658}, "bond_angles_degrees": [136.2], "iao_charge": -0.89, "iao_charge_in_the_clean_stack": -0.9}], "distances_across_the_defect_angstrom": {"Si203–Zr266": 3.98}, "new_bonds_angstrom": {"Si3–Si4": 2.38, "Si12–O110": 1.66, "O171–Si203": 1.76}, "broken_bonds_angstrom": {"Si3–Si12": 3.05, "Si4–O110": 3.4}, "largest_move_of_a_host_atom_angstrom": {"within 5 Å": 2.22, "beyond": 0.22}, "localised_orbitals": [{"eV": 1.39, "spin": "both", "filling": 0.0, "share_on_the_near_atoms": 0.68, "largest_shares": {"Zr266": 0.47}}, {"eV": 1.84, "spin": "both", "filling": 0.0, "share_on_the_near_atoms": 0.36, "largest_shares": {"Zr266": 0.23, "Zr150": 0.04, "Zr174": 0.03}}], "included_correction_for_periodic_images_eV": -0.15, "near_atoms_angstrom": {"O113": [-0.54, -0.15, 1.42], "Si203": [-1.69, -0.9, 0.56], "O157": [-1.13, -2.09, -0.33], "Zr266": [0.86, 0.36, -2.23], "O171": [-2.65, 0.24, -0.38], "O184": [-0.91, -0.39, -2.52], "O145": [1.32, -1.64, -1.79], "O187": [-0.05, 2.17, -2.08], "Si3": [-0.33, -0.2, 3.1], "H114": [2.03, 1.73, 2.16], "Zr278": [-0.83, -2.46, -2.3], "O180": [-2.96, -1.06, 1.58], "O192": [3.15, -0.1, -2.13], "Si198": [2.97, -1.74, -1.72], "O110": [-0.06, -1.77, 3.45], "Si154": [-3.77, 0.23, 0.92], "Si4": [1.51, 1.25, 3.48], "Zr170": [-3.07, 0.15, -2.75], "O219": [1.09, 0.81, -4.07], "Si11": [-2.13, 0.32, 4.62], "Si12": [0.64, -2.61, 4.69], "Si10": [0.44, 2.92, 4.72], "Si2": [1.71, -4.25, 3.39], "Si15": [3.16, 0.17, 4.79], "Si20": [1.88, -1.22, 6.16], "Si17": [-0.83, -3.84, 6.12]}}, "change of HSE06's formation energy in a cell of twice the area, eV": 0.14, "higher_forms_without_the_electronic_search": {"r²SCAN": [{"eV_higher": 0.06, "net_spin_moment_mu_B": 0, "new_bonds_angstrom": {"Si203–O276": 1.87}, "broken_bonds_angstrom": {"Zr250–O258": 2.87}}]}}, {"charge": "+1", "formation_energy_eV": {"HSE06": 5.78, "HISS": 5.96, "r²SCAN": 6.15}, "in_HSE06": {"net_spin_moment_mu_B": 1, "atoms": [{"atom": "Si203", "bonds_angstrom": {"O157": 1.607, "O180": 1.608, "O113": 1.616}, "bond_angles_degrees": [104.3, 111.8, 114.6], "iao_charge": 1.36, "iao_charge_in_the_clean_stack": 1.78}, {"atom": "Zr266", "bonds_angstrom": {"O184": 1.925, "O219": 1.937, "O187": 2.044, "O145": 2.097, "O192": 2.354}, "iao_charge": 1.63, "iao_charge_in_the_clean_stack": 1.7}], "distances_across_the_defect_angstrom": {"Si203–Zr266": 3.89}, "largest_move_of_a_host_atom_angstrom": {"within 5 Å": 0.33, "beyond": 0.13}, "hirshfeld_spins": {"Si203": 0.55, "Zr266": 0.11}, "hyperfine_couplings_MHz": [{"atom": "Si203", "isotope": "Si-29", "isotropic": -677.6, "principal_values": [-770.8, -631.2, -630.7]}, {"atom": "O157", "isotope": "O-17", "isotropic": -42.8, "principal_values": [-65.8, -31.8, -30.8]}, {"atom": "O180", "isotope": "O-17", "isotropic": -38.0, "principal_values": [-60.3, -27.3, -26.4]}, {"atom": "O113", "isotope": "O-17", "isotropic": -28.5, "principal_values": [-48.0, -19.1, -18.5]}], "localised_orbitals": [{"eV": -1.08, "spin": "up", "filling": 1.0, "share_on_the_near_atoms": 0.72, "largest_shares": {"Si203": 0.39, "O157": 0.07, "O180": 0.07}}, {"eV": 1.43, "spin": "down", "filling": 0.0, "share_on_the_near_atoms": 0.86, "largest_shares": {"Zr266": 0.28, "Si203": 0.26, "O187": 0.05}}, {"eV": 1.76, "spin": "up", "filling": 0.0, "share_on_the_near_atoms": 0.55, "largest_shares": {"Zr266": 0.39}}], "included_correction_for_periodic_images_eV": -0.05, "near_atoms_angstrom": {"Si203": [-1.12, -1.33, 0.74], "Zr266": [0.79, 0.39, -2.18], "O184": [-0.95, -0.37, -2.49], "O157": [-1.02, -2.48, -0.39], "O145": [1.33, -1.59, -1.75], "O180": [-2.59, -0.73, 0.95], "O113": [-0.7, -1.89, 2.19], "O187": [-0.11, 2.23, -2.11], "O110": [0.63, 0.15, 3.0], "O171": [-3.09, 1.05, -0.86], "Zr278": [-0.88, -2.42, -2.36], "Si154": [-3.59, 0.5, 0.57], "Si3": [-0.38, -1.02, 3.56], "H114": [2.35, 1.86, 2.29], "O192": [3.11, -0.03, -2.18], "Si198": [2.99, -1.66, -1.72], "Zr170": [-3.13, 0.3, -2.7], "O219": [1.0, 0.84, -4.05]}}, "change of HSE06's formation energy in a cell of twice the area, eV": 0.01, "higher_forms_without_the_electronic_search": {"r²SCAN": [{"eV_higher": 0.23, "net_spin_moment_mu_B": 1}, {"eV_higher": 0.63, "net_spin_moment_mu_B": 1}]}}, {"charge": "0", "formation_energy_eV": {"HSE06": 6.2, "HISS": 6.62, "r²SCAN": 6.37}, "in_HSE06": {"net_spin_moment_mu_B": 0, "atoms": [{"atom": "Si203", "bonds_angstrom": {"O180": 1.665, "O113": 1.672, "O157": 1.672, "Zr266": 3.123}, "bond_angles_degrees": [87.9, 95.8, 101.2, 104.7, 121.3, 138.4], "iao_charge": 1.02, "iao_charge_in_the_clean_stack": 1.78}, {"atom": "Zr266", "bonds_angstrom": {"O184": 1.912, "O145": 2.071, "O187": 2.085, "O219": 2.11, "O192": 2.492, "Si203": 3.123}, "iao_charge": 1.54, "iao_charge_in_the_clean_stack": 1.7}], "distances_across_the_defect_angstrom": {"Si203–Zr266": 3.12}, "largest_move_of_a_host_atom_angstrom": {"within 5 Å": 0.23, "beyond": 0.06}, "localised_orbitals": [{"eV": -0.73, "spin": "both", "filling": 1.0, "share_on_the_near_atoms": 0.36, "largest_shares": {"Si203": 0.18, "Zr266": 0.06, "O157": 0.03}}], "included_correction_for_periodic_images_eV": -0.01, "near_atoms_angstrom": {"Si203": [-0.83, -1.01, 0.48], "Zr266": [0.66, 0.29, -1.93], "O180": [-2.4, -0.59, 0.86], "O113": [-0.46, -1.66, 1.98], "O157": [-0.98, -2.4, -0.44], "O145": [1.36, -1.65, -1.78], "O184": [-0.98, -0.44, -2.58], "O187": [-0.2, 2.18, -2.09], "O110": [0.72, 0.32, 3.04], "O171": [-3.12, 1.12, -0.92], "Si3": [-0.29, -0.91, 3.4], "Zr278": [-0.93, -2.49, -2.35], "Si154": [-3.5, 0.52, 0.54], "O192": [3.13, -0.03, -2.09], "Si198": [3.01, -1.67, -1.71], "H114": [2.47, 2.02, 2.35], "Zr170": [-3.15, 0.26, -2.69], "O219": [1.02, 0.85, -3.93]}}, "change of HSE06's formation energy in a cell of twice the area, eV": 0.0}], "to_add_to_HSE06's_formation_energies_eV": {"with O from amorphous SiO₂ that is in equilibrium with the element Si": -4.29}, "agreement_of_the_functionals": {"formation_energies_of_one_sign": "3 of 3"}, "run_times": ["r²SCAN relaxation in our DFT code, 15 runs (288 to 289 atoms): 106 to 2,333 s each on 16 vCPUs (AMD EPYC, Intel Xeon, Intel Xeon 6975P-C).", "search of the defect's forms with the learned potential PET-MAD, 2 runs (288 atoms): 299 to 533 s each on 16 vCPUs (AMD EPYC).", "r²SCAN single point with a search for lower states in our DFT code, 4 runs (288 to 289 atoms): 267 to 1,175 s each on 16 vCPUs (AMD EPYC, Intel Xeon).", "r²SCAN rough single points on the proposed forms in our DFT code, 5 runs (288 atoms): 92 to 200 s each on 16 vCPUs (AMD EPYC).", "relaxations with a learned potential, and not DFT, 6 runs (288 atoms): 7 to 16 s each on one shared H100.", "HSE06 relaxation in our DFT code, 5 runs (288 to 289 atoms): 272 to 937 s each on 32 vCPUs (AMD EPYC, Intel Xeon).", "HSE06 single point with a search for lower states in our DFT code, 4 runs (288 to 289 atoms): 1,065 to 3,461 s each on 32 vCPUs (AMD EPYC, Intel Xeon).", "HISS single point with a search for lower states in our DFT code, 3 runs (288 atoms): 80 to 128 s each on one H100.", "HISS single point with a search for lower states in our DFT code (289 atoms): 1,199 s on 32 vCPUs (AMD EPYC).", "TASK single point with a search for lower states in our DFT code, 3 runs (288 atoms): 18 to 31 s each on one H100.", "TASK single point with a search for lower states in our DFT code (289 atoms): 371 s on 16 vCPUs (AMD EPYC).", "HSE06 single point with a search for lower states in our DFT code, 2 runs (288 atoms): 148 to 168 s each on one H100.", "HSE06 relaxation in our DFT code, 4 runs (577 to 578 atoms): 58 to 132 s each on one H100."]}